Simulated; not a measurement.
{"formula": "UIr3", "space_group": "Pm-3m", "property": "orbital make-up of the electronic states", "method": {"name": "r²SCAN, with Löwdin's projections of the states", "program": "our DFT code", "known_error": "In our tests on 61 crystals, our DFT code and VASP agreed within 0.05 eV on a centre and 1 point on a share nine times in ten, but another choice of orbitals often changes a share by 10 to 60% of itself, and typically moves a centre by 0.1 eV, or by 0.3 for an early metal's d and 0.7 for a metal's p."}, "notes": ["Our DFT code projects the states on free atoms' orbitals, made orthogonal by Löwdin's method, and our own script averages over energy, so counts and shares are approximate.", "A shell's centre is the mean energy of the middle 80% of its filled states, over all its element's atoms, and its marks are the means around their 10% and 90% points. Its count includes its share of the bonds, so a formally empty shell has one too.", "Energies are from the Fermi level, and states are counted down to −12 eV, or −17 for U 6d. A shell may have gaps between its marks, so its centre is a mean and needn't be a level. Weight in a distant band can pull a mark far out, and the centre too.", "In reality the 5f states of U are much changed by spin–orbit coupling and by correlation, which are left out, so their figures are only a rough guide.", "Densities of states are of both spins, and are converged to about 5%, except beside narrow peaks and in dips. Those at the Fermi level are averaged over about 0.1 eV, so beside a steep edge they take in its tail.", "The rest of the states lies in shells that aren't named, such as most elements' outer s, or in no orbital, as between the atoms. Most metals' empty p shells aren't projected on, so their neighbours' counts and shares take in part of that weight.", "The d shell of U is wide enough to take in part of the neighbours' states, so its weight in the filled states and at the Fermi level can be too high.", "These states are calculated without spin–orbit coupling, which would split Ir 5d.", "The remaining notes are on the crystal's structure and ground state.", "A partly filled 5f shell has several states in r²SCAN, and a calculation can end in one that is up to 0.1 eV per atom above the lowest, with another gap and another ranking of the magnetic orders. In our tests, r²SCAN's volumes for metals with moments on uranium ran from 4% too small to 7% too large.", "DFT can miss strong correlation in the 5f bands of uranium, so the real states at the Fermi level may be quite different.", "r²SCAN can give a metal moments that are too large, or that the real one lacks, and can choose the wrong order."], "caution": "The crystal's structure or ground state is in some doubt; see the notes after the results.", "values": {"filled_shells": {"U 6d": {"electrons_per_atom": 3.3, "centre_eV": -4.31, "lower_mark_eV": -6.6, "upper_mark_eV": -1.4}, "U 5f": {"electrons_per_atom": 2.9, "centre_eV": -2.05, "lower_mark_eV": -4.5, "upper_mark_eV": -0.2}, "Ir 5d": {"electrons_per_atom": 7.7, "centre_eV": -3.57, "lower_mark_eV": -5.9, "upper_mark_eV": -1.5}}, "states_at_the_fermi_level_per_eV_per_atom": 0.97, "mean_states_per_eV_per_atom_in_ranges_from_the_fermi_level": {"−1.5 to 0 eV": 0.69, "−0.3 to 0 eV": 0.79, "0 to 0.3 eV": 1.25, "0 to 1.5 eV": 2.34}, "shares_at_the_fermi_level_percent": {"U 5f": 50, "Ir 5d": 44, "U 6d": 3, "the rest": 3}, "states_at_the_fermi_level_per_eV_per_atom_of_its_element": {"U 6d": 0.13, "U 5f": 1.92, "Ir 5d": 0.56}}, "structure": {"cell": {"a": 4.029}, "sites": [["U", "1a", 0, 0, 0], ["Ir", "3c", 0, 0.5, 0.5]], "relaxed_in": "r²SCAN", "starting_structure": "a measured one from the Crystallography Open Database"}, "ground_state": {"method": "r²SCAN", "program": "our DFT code", "energy_above_hull_meV_per_atom": 0, "magnetic_order": "ferromagnetic", "kind_of_order_is_decided_in_this_method": false}, "notes_on_the_results": {"notes": ["Within 1.5 eV of the Fermi level the density of states, per eV and atom and averaged over about 0.1 eV, is highest (4.86) at +1.05 eV. It stays above half of that from +0.73 to +1.28 eV. Within 1.5 eV of the Fermi level it is lowest (0.46) at −0.45 eV.", "The remaining notes are on the crystal's structure and ground state.", "The ground state's moments on uranium are the spins alone, without the orbital moments that spin–orbit coupling brings. The real moments on uranium, and their order, may be quite different, and in many such metals they vanish.", "The magnetic order is undecided, since the lowest states are too close to rank with confidence.", "Spin–orbit coupling takes the ground state's largest spin moment from 0.80 to 0.42 μB."]}, "run_times": {"this_property": ["Our DFT code, r²SCAN single point with density of states (4 atoms, 9×9×9 k-mesh, 16×16×16 k-mesh for the density of states, spin-polarised): 17 s on 4 vCPUs (AMD EPYC)."]}}